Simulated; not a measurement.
{"formula": "BaMnSnF6", "space_group": "P3", "property": "magnetic ground state among collinear orders", "method": {"name": "r²SCAN+U (U = 1.7 eV on Mn)", "program": "dft", "known_error": "On oxides and halides with a U in our tests, it told rightly whether a magnet has a net moment or is an antiferromagnet in 158 of 184, missed measured ordered moments by 0.3 μB on average, and gave an order to 10 of 11 that really have none. Its competing phases and elements may have used one too. Put on one zero, their energies agreed within 0.13 meV per atom in nine of ten, but about one magnetic run in fifty ended in another state."}, "notes": ["The moments are spins alone, and a site's is that within a sphere whose radius is about 0.4 of its atom's shortest bond.", "A label such as F1 counts that element's sites, in the structure's order.", "The values with spin–orbit coupling rest on a further run, with no atom moved and the spins started along c. All the others leave it out.", "In our tests on five chlorides and bromides, the gap in r²SCAN with a U was up to 1.5 eV too narrow. We have tested no fluoride, whose gap may be several eV too narrow."], "caution": "Some of these results are doubtful; see the notes after them.", "values": {"magnetic_order": "antiferromagnetic", "kind_of_order_is_decided_in_this_method": false, "net_moment_μB_per_formula_unit": 0.0, "site_moments_μB": {"Mn": [4.21, -4.21], "F1": [0.03, -0.03]}, "with_spin_orbit": {"sizes_of_spin_moments_μB": {"Mn": 4.21}}, "without_it_on_the_same_k_points": {"sizes_of_spin_moments_μB": {"Mn": 4.21}}, "list_of_orders": [{"order": "the ground state's order (spins opposed in all of the Mn–Mn pairs at 4.40 Å and 2/3 at 6.06 Å)", "energy_meV_per_magnetic_atom": -0.4}, {"order": "spins opposed in none of the Mn–Mn pairs at 4.40 Å and 2/3 at 6.06 Å", "energy_meV_per_magnetic_atom": -0.2}, {"order": "spins opposed in all of the Mn–Mn pairs at 4.40 Å and none at 6.06 Å", "energy_meV_per_magnetic_atom": -0.2}, {"order": "parallel spins", "energy_meV_per_magnetic_atom": 0}]}, "structure": {"cell": {"a": 6.056, "c": 4.402}, "sites": [["Ba", "1a", 0, 0, 0], ["Mn", "1b", "1/3", "2/3", 0.3502], ["Sn", "1c", "2/3", "1/3", 0.4294], ["F", "3d", 0.0827, 0.7726, 0.5275], ["F", "3d", 0.4547, 0.0252, 0.0979]], "relaxed_in": "r²SCAN+U (U = 1.7 eV on Mn)", "starting_structure": "a calculated one from the Alexandria database"}, "ground_state": {"method": "r²SCAN+U", "program": "dft", "energy_above_hull_meV_per_atom": 53}, "notes_on_the_results": {"notes": ["By their coarse meshes of k-points, the list's energies can be several meV off.", "The lowest orders that were compared lie within 1 meV per magnetic atom of each other, so in this method the crystal would order only below about 10 K, if at all, unless other pairs of spins couple more strongly.", "The magnetic order is undecided, since the lowest states are too close to rank with confidence. One of them has a net moment of 5.0 μB per formula unit, and the values are for another. Spins are opposed in all of the Mn–Mn pairs at 4.40 Å and in 2/3 at 6.06 Å. The spins form alternating (011) layers, 3.4 Å apart.", "This is the lowest state found from four collinear starts. The list's distances and energies, per Mn, are from rougher runs with fewer k-points, on the structure relaxed from parallel spins. With the full k-points, and relaxed only where that promised a gain, this state lies 0.4 meV per Mn below parallel spins. Relaxing this order promised next to no gain, so its structure is the one to which the parallel start relaxed. The gap depends on the order: in r²SCAN+U and on the same k-points, another state, with a net moment of 5.0 μB per formula unit, has a gap that is 0.05 eV narrower."]}}